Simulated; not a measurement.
{"material": "Li2RhGa", "structure_type": "space group F-43m", "space_group": "F-43m (216)", "method": "Plane-wave PAW DFT, on a perfect, fully ordered crystal. r²SCAN, PBEsol and RPBE each relaxed it at 0 K within its space group, and searched its primitive cell for a lower electronic or magnetic state. Each keeps its own lattice. The main method is r²SCAN, whose lattice and moments any further method takes, with no such search. Spin–orbit coupling is left out unless it's named. Each film or square line is a flawless single crystal at 295 K, with the bulk's bands, and with walls that are assumed to scatter every electron diffusely. Grain boundaries, liners, surface states and confinement are left out, so the narrowest widths only show that model's limit. It's solved in the relaxation-time approximation, in which each state takes the transport time of the nearest patch of the Fermi surface in the bulk's full Boltzmann solution for scattering by phonons. A mean is over 192 evenly spread orientations, as for long grains in series.", "lab_check": "This model passed its lab check on elemental metals' films. With diffuse faces the main method differed from 16 measured rises in resistivity of thin single-crystal films, of 6 elemental metals and nearly all from one laboratory, by 39% on average (12 too low), where our limit for passing is 50%, and gave about half of the one magnet's. It differed from 12 less certain values by a factor of 1.5 on average. An earlier study of this model missed a stricter limit on more films. Lines are unchecked. No compound has a firm check.", "conventional_cell_by_method": {"r²SCAN": {"a_A": 5.943}, "PBEsol": {"a_A": 5.9153}, "RPBE": {"a_A": 6.0609}}, "primitive_cell_in_r²SCAN": {"vectors_A": [[0.0, 2.9715, 2.9715], [2.9715, 0.0, 2.9715], [2.9715, 2.9715, 0.0]], "fractional_sites": [["Li", 0.0, 0.0, 0.0], ["Li", 0.25, 0.25, 0.25], ["Rh", 0.5, 0.5, 0.5], ["Ga", 0.75, 0.75, 0.75]]}, "largest_difference_from_a_fuller_solution_on_the_Cartesian_axes_at_5_to_20_nm_percent": {"r²SCAN": 0.2, "PBEsol": 0.1, "RPBE": 0.2, "r²SCAN with spin–orbit coupling": 0.2}, "widths_nm": [2, 3, 4, 5, 7, 10, 15, 20, 30, 50], "mean_resistivity_uohm_cm": {"r²SCAN": {"bulk": 8.14, "film": [28.1, 22.1, 18.9, 16.9, 14.5, 12.6, 11.1, 10.3, 9.54, 8.94], "line": [53.4, 38.5, 31.0, 26.4, 21.1, 17.1, 14.0, 12.5, 10.9, 9.74]}, "PBEsol": {"bulk": 7.74, "film": [27.4, 21.5, 18.4, 16.4, 14.0, 12.2, 10.7, 9.9, 9.13, 8.53], "line": [52.5, 37.8, 30.3, 25.8, 20.6, 16.7, 13.6, 12.0, 10.5, 9.32]}, "RPBE": {"bulk": 8.67, "film": [29.6, 23.3, 20.0, 17.9, 15.4, 13.4, 11.8, 11.0, 10.1, 9.51], "line": [56.0, 40.4, 32.6, 27.8, 22.3, 18.1, 14.8, 13.2, 11.6, 10.3]}, "r²SCAN with spin–orbit coupling": {"bulk": 8.33, "film": [28.4, 22.4, 19.2, 17.2, 14.7, 12.8, 11.3, 10.5, 9.73, 9.13], "line": [53.8, 38.8, 31.3, 26.7, 21.4, 17.4, 14.2, 12.7, 11.1, 9.93]}}, "least_and_most_of_the_orientations_tried_in_r²SCAN_uohm_cm": {"film": {"5 nm": [13.4, 19.0], "10 nm": [11.0, 13.8], "20 nm": [9.54, 10.9]}, "line": {"5 nm": [21.2, 30.7], "10 nm": [15.0, 19.3], "20 nm": [11.6, 13.4]}}, "by_top_face_in_r²SCAN_uohm_cm": {"(001), with the current along [110]": {"film": {"5 nm": 18.9, "10 nm": 13.8, "20 nm": 10.9}, "line": {"5 nm": 25.4, "10 nm": 16.8, "20 nm": 12.3}}, "(001), with the current at right angles to [110]": {"film": {"5 nm": 18.9, "10 nm": 13.8, "20 nm": 10.9}, "line": {"5 nm": 25.4, "10 nm": 16.7, "20 nm": 12.3}}, "(110), with the current along [1-10]": {"film": {"5 nm": 13.4, "10 nm": 11.0, "20 nm": 9.54}, "line": {"5 nm": 25.4, "10 nm": 16.7, "20 nm": 12.3}}, "(110), with the current at right angles to [1-10]": {"film": {"5 nm": 17.3, "10 nm": 13.1, "20 nm": 10.6}, "line": {"5 nm": 30.7, "10 nm": 19.3, "20 nm": 13.4}}, "(111), with the current along [10-1]": {"film": {"5 nm": 16.1, "10 nm": 12.2, "20 nm": 10.1}, "line": {"5 nm": 25.5, "10 nm": 16.9, "20 nm": 12.4}}, "(111), with the current at right angles to [10-1]": {"film": {"5 nm": 16.1, "10 nm": 12.2, "20 nm": 10.1}, "line": {"5 nm": 25.9, "10 nm": 16.8, "20 nm": 12.2}}}, "mean_resistivity_of_a_10_nm_line": {"range_across_methods_as_percent_of_their_mean": 8.3, "over_copper's_in_the_same_functional": {"r²SCAN": 2.11, "PBEsol": 2.08, "RPBE": 2.08, "r²SCAN with spin–orbit coupling": 2.14}}, "mean_resistivity_of_a_5_nm_line": {"range_across_methods_as_percent_of_their_mean": 7.4, "over_copper's_in_the_same_functional": {"r²SCAN": 1.82, "PBEsol": 1.8, "RPBE": 1.8, "r²SCAN with spin–orbit coupling": 1.84}}, "run_times": ["r²SCAN relaxation of the crystal, with a search for lower electronic states, in the DFT code (4 atoms): 16 s on 32 vCPUs (AMD EPYC).", "PBEsol relaxation of the crystal, with a search for lower electronic states, in the DFT code (4 atoms): 13 s on 32 vCPUs (AMD EPYC).", "RPBE relaxation of the crystal, with a search for lower electronic states, in the DFT code (4 atoms): 39 s on 32 vCPUs (Intel Xeon).", "r²SCAN phonons and phonon-limited resistivity, in the DFT code (4 atoms): 53 s on one H100.", "PBEsol phonons and phonon-limited resistivity, in the DFT code (4 atoms): 41 s on one H100.", "RPBE phonons and phonon-limited resistivity, in the DFT code (4 atoms): 159 s on 32 vCPUs (AMD EPYC).", "r²SCAN with spin–orbit coupling phonons and phonon-limited resistivity, in the DFT code (4 atoms): 94 s on one H100."]}